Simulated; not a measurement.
{"formula": "K2CuNbS4", "space_group": "Fddd", "property": "relaxed structure and ground state", "method": {"name": "r²SCAN+rVV10", "program": "dft", "in_general": "The crystal is relaxed with density functional theory in a plane-wave PAW code, using r²SCAN+rVV10, with spin. That is r²SCAN, a meta-GGA functional, with the nonlocal rVV10 term for dispersion forces. DFT starts from a learned potential's guess (PET-MAD or PET-OMat) where that lies near the starting structure, and from the starting structure too where the guess goes far. A few collinear magnetic orders are tried wherever a moment survives, and the relaxation keeps the starting symmetry unless such an order lowers it. All this is at 0 K, for perfectly ordered crystals, without zero-point energy, spin–orbit coupling or a Hubbard U."}, "values": {"volume_Å3_per_atom": 25.6, "density_g_per_cm3": 2.94, "formation_energy_eV_per_atom": -1.226, "cohesive_energy_eV_per_atom": 4.36, "band_gap_eV": 2.2, "least_direct_gap_eV": 2.41, "magnetic_order": "none"}, "structure": {"origin_choice": 2, "cell": {"a": 5.525, "b": 12.969, "c": 22.868}, "sites": [["K", "16g", 0.125, 0.125, 0.446], ["Cu", "8a", 0.125, 0.125, 0.125], ["Nb", "8b", 0.125, 0.125, 0.625], ["S", "32h", 0.1196, 0.2732, 0.9313]], "relaxed_in": "r²SCAN+rVV10", "starting_structure": "a measured one from the Crystallography Open Database", "before_relaxation": {"space_group": "Fddd", "origin_choice": 2, "cell": {"a": 5.585, "b": 13.132, "c": 23.126}, "sites": [["K", "16g", 0.125, 0.125, 0.4465], ["Cu", "8a", 0.125, 0.125, 0.125], ["Nb", "8b", 0.125, 0.125, 0.625], ["S", "32h", 0.1139, 0.274, 0.931]]}}, "measured": ["Measured at an unlisted temperature: a = 5.585 Å, b = 13.132 Å and c = 23.126 Å (Zeitschrift für Kristallographie 211, 931, 1996; COD 8103944). The relaxed volume is 3.4% smaller. In the measured cell, the relaxed fractional coordinates put every atom within 0.04 Å of its measured place."], "notes_on_the_results": {"notes": ["Relaxed K₂CuNbS₄: space group Fddd, 16 atoms in the primitive cell, 25.60 Å³ per atom, 2.94 g/cm³", "Neighbours: K has 8 S at 3.36 to 3.49 Å. Cu has 4 S at 2.32 Å and 2 Nb at 2.76 Å [CuS₄ tetrahedron, angles 105 to 113°]. Nb has 4 S at 2.29 Å and 2 Cu at 2.76 Å [NbS₄ tetrahedron]. S has 1 Nb at 2.29 Å, 1 Cu at 2.32 Å (Nb–S–Cu 74°) and 4 K at 3.36 to 3.49 Å. The shortest K–Cu distance is 3.88 Å and K–Nb 3.88 Å.", "Formation energy: −1.226 eV per atom, from bcc K (space group Im-3m), fcc Cu (space group Fm-3m), bcc Nb (space group Im-3m) and orthorhombic S₈ (space group Fddd).", "Magnetism: no moments survive from a start with parallel spins.", "Band gap (r²SCAN+rVV10): 2.20 eV, indirect, from a point near k = (0.47, 0, 0) to a point near k = (0, 0, 0.72). The least direct gap is 2.41 eV, at a point near k = (0.47, 0, 0). Here k is in the reciprocal axes of the conventional cell."]}, "run_times": {"this_calculation": ["r²SCAN+rVV10 single point (16 atoms, 20 k-points, spin-polarised): 44 s on 4 vCPUs (Intel Xeon).", "r²SCAN+rVV10 single point (16 atoms, 160 k-points): 11 s on 16 vCPUs (Intel Xeon).", "r²SCAN+rVV10 relaxation (16 atoms, 20 k-points, 6 steps): 12 s on 16 vCPUs (Intel Xeon).", "r²SCAN+rVV10 single point with band energies, 2 runs (16 atoms, 20 k-points): 6 s (bands at 44 k-points) and 13 s (bands at 27 k-points) on 16 vCPUs.", "r²SCAN+rVV10 single point with band energies (16 atoms, 20 k-points, bands at 7 k-points): 14 s on 4 vCPUs (Intel Xeon).", "Together these used 15 vCPU-minutes."]}}